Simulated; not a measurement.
{"formula": "CsCeNiS3", "space_group": "Cmcm", "property": "magnetic ordering temperature, exchange couplings and magnons", "method": {"name": "r²SCAN+rVV10 fit to collinear orders' energies, with a classical Monte Carlo", "program": "The DFT code and UppASD 6.0.2", "known_error": "On insulators in our tests, it came within a quarter of the measured ordering temperature for 8 of 17, and was mostly too high."}, "notes": ["These values belong to the calculated collinear order, which may well not be the real one, and another order would have others.", "The couplings are from the energies of collinear orders, with the relaxed crystal held. 12 runs were made, in cells of up to 24 atoms. The k-meshes have 32 to 81 points.", "The Curie–Weiss temperature is much rougher than an ordering temperature, and can have the wrong sign where couplings compete.", "A coupling's neighbours are the number of such pairs that an atom of its first site has, on average.", "With the same couplings, quantum spins S would have mean-field and Curie–Weiss temperatures (S + 1)/S times as large as these classical ones.", "For Cr, Mn, Fe and Ni, r²SCAN's couplings are about 1.2 to 2.2 times too strong (judging by Alaei et al., arXiv:2504.15764). Classical spins order too low, which partly hides that in the temperature.", "The remaining notes are on the crystal's structure and ground state.", "r²SCAN leaves the 4f electron of trivalent Ce at the Fermi level, which can make an insulator a metal. A partly filled 4f shell has several states in r²SCAN, and a calculation can end in one that is up to 0.1 eV per atom above the lowest.", "r²SCAN's large moments can open a gap in a chalcogenide or pnictide of Fe, Co or Ni that is really a metal, as FeSe is, though a real gap may also be over twice as wide.", "r²SCAN+rVV10 can choose the wrong magnetic order, or give one to a crystal that really has none."], "caution": "Some of these results are doubtful; see the notes after them.", "values": {"neel_temperature_K": 26, "mean_field_temperature_K": 51, "curie_weiss_temperature_K": 29, "model_keeps_the_order": true, "magnon_bandwidth_meV": 43, "fastest_magnon_speed_km_per_s": 8.6, "mean_spins_with_what_they_induce_μB": {"Ni": 1.0}, "chief_couplings": [{"pair": "Ni–Ni", "distance_Å": 4.03, "neighbours": 2, "spins": "opposed", "J_meV": -3.24}, {"pair": "Ni–Ni", "distance_Å": 5.39, "neighbours": 2, "spins": "opposed", "J_meV": 1.79}, {"pair": "Ni–Ni", "distance_Å": 6.73, "neighbours": 4, "spins": "parallel", "J_meV": 2.59}]}, "structure": {"cell": {"a": 4.032, "b": 14.799, "c": 10.557}, "sites": [["Cs", "4c", 0, 0.2627, 0.25], ["Ce", "4a", 0, 0, 0], ["Ni", "4c", 0, 0.5365, 0.25], ["S", "4c", 0, 0.9582, 0.25], ["S", "8f", 0, 0.3838, 0.5654]], "relaxed_in": "r²SCAN+rVV10", "starting_structure": "a calculated one from the Alexandria database"}, "ground_state": {"method": "r²SCAN+rVV10", "program": "dft", "energy_above_hull_meV_per_atom": 18, "magnetic_order": "antiferromagnetic", "kind_of_order_is_decided_in_this_method": false}, "notes_on_the_results": {"notes": ["They are fitted to E = −Σ J e·e over pairs of unit vectors, so a positive J favours parallel spins. There are 4 couplings, out to 7.7 Å, which take in those of longer bonds. Of the couplings, 1 is too small to tell from none, and taken as none. The fit misses the energies by 0.09 meV per spin, where those energies span 17 meV per spin.", "All of one atom's couplings add up to: Ni +13.3 meV. In such a sum each counts as positive where it favours this order. In the model, parallel spins lie 2.9 meV per spin above this order, with the structure held.", "In the model this order is stable against every small turn, so no spiral, canting or other order lies lower.", "In one direction its order has next to no stiffness, since its layers or chains are hardly coupled or since couplings cancel, and a lone layer or chain of such spins never quite orders. So the Monte Carlo's figure is only an estimate: the temperature at which the order spreads across the finite sample that was simulated, or across one of its layers. Whether and where the real crystal orders would depend on its anisotropy and on quantum fluctuations, which are left out.", "The magnons are from linear spin-wave theory without anisotropy. The long waves' speed in the slowest direction couldn't be settled.", "The remaining notes are on the crystal's structure and ground state.", "Its Ce comes out tetravalent, with no moment, which is doubtful in a compound without N, O, F or Cl: in our tests Ce was trivalent in all 30 such compounds that had a gap and a measured structure, though most of their formulas ask for that. So the real crystal, if it exists, may have moments on Ce, and then a narrower gap or none, whatever the method's usual error."]}, "run_times": {"this_property": ["r²SCAN+rVV10 single point, 12 runs (spin-polarised): from 13 s (12 atoms, 81 k-points) to 44 s (24 atoms, 32 k-points) on 16 vCPUs (Intel Xeon), summing to 5.7 min.", "UppASD, classical Heisenberg Monte Carlo temperature scan with the model's ground state and spin waves (4 spins and 16 couplings per cell, supercells of some thousands of spins): 37 s on 16 vCPUs (AMD EPYC).", "Together these used 1.7 vCPU-hours."]}}